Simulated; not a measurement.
{"formula": "RbIn2MoF8", "space_group": "C2/m", "property": "band gap", "method": {"name": "HSE06, without phonons or spin–orbit coupling", "program": "dft", "known_error": "In our one test on a magnet of a 4d or 5d metal HSE06's gap was about 2 eV wider than the measured one, and in 44 magnetic insulators of 3d metals it missed by 0.7 eV on average."}, "notes": ["The least direct gap is taken within one spin.", "HSE06 with spin–orbit coupling isn't set up here for magnets.", "Spin–orbit coupling, which is left out, may change this gap.", "An atomic sphere holds only a third to three quarters of a 4d or 5d ion's spin.", "Coordinates of k are in the reciprocal axes of the conventional cell.", "The remaining notes are on the crystal's structure and ground state.", "The gap in r²SCAN+U may be too narrow, but a U on Mo or W can also open a gap in a crystal that is really a metal.", "r²SCAN+U can choose the wrong magnetic order, or give one to a crystal that really has none."], "caution": "The crystal's structure or ground state is in some doubt; see the notes after the results.", "values": {"band_gap_eV": 2.36, "gap_type": "indirect", "valence_top_at": "zone-boundary point k = (1, 0, −0.5)", "conduction_bottom_at": "zone-boundary point k = (0.5, 0.5, −0.5)", "least_direct_gap_eV": 2.53, "least_direct_gap_at": "zone-boundary point k = (0, 0, 0.5)", "band_gap_with_spin_orbit_eV": null, "sizes_of_the_largest_moments_within_atomic_spheres_μB": {"Mo": 1.72}}, "structure": {"cell": {"a": 8.51, "b": 7.459, "c": 6.485, "beta": 91.68}, "sites": [["Rb", "2a", 0, 0, 0], ["In", "4i", 0.4575, 0, 0.715], ["Mo", "2c", 0, 0, 0.5], ["F", "4i", 0.2031, 0, 0.6765], ["F", "4i", 0.3623, 0, 0.0342], ["F", "8j", 0.0839, 0.204, 0.3146]], "relaxed_in": "r²SCAN+U (U = 2.7 eV on Mo)", "starting_structure": "a calculated one from the Alexandria database"}, "ground_state": {"method": "r²SCAN+U", "program": "dft", "energy_above_hull_meV_per_atom": 97, "band_gap_eV": 2.12, "magnetic_order": "ferromagnetic", "kind_of_order_is_decided_in_this_method": false}, "notes_on_the_results": {"notes": ["Both edges belong to the majority spin.", "The remaining notes are on the crystal's structure and ground state.", "The crystal's relaxation began in space group P-1 with 12 atoms in the primitive cell, and ended within 0.03 Å of the higher symmetry of space group C2/m.", "The lowest calculated mixture of competing phases rests on the fitted energy of Mo, with which that metal's compounds are usually off by 0.1 eV for each of its atoms, and seldom by over 0.3. Alloys and other metal-rich compounds of Mo are left out in r²SCAN+U, and one of them might lower the mixture.", "The magnetic order is undecided, since the lowest states are too close to rank with confidence.", "The gap depends on the order: in r²SCAN+U and on the same k-points, another state, with opposed spins and no net moment, has a gap that is 0.07 eV wider."]}, "run_times": {"this_property": ["HSE06 single point with band energies (12 atoms, 40 k-points, bands at 5 k-points, spin-polarised): 45 s on 16 vCPUs (Intel Xeon).", "PBEsol+U single point (12 atoms, 18 k-points, spin-polarised): 9 s on 4 vCPUs (Intel Xeon).", "HSE06 single point (12 atoms, 40 k-points, spin-polarised): 31 s on 16 vCPUs (Intel Xeon).", "Together these used 21 vCPU-minutes."]}}